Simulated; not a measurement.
{"film": "amorphous In–Ga–Zn oxide (In:Ga:Zn = 1:2:1)", "defect": "one H in an oxygen vacancy", "series": "Single H atoms in oxygen vacancies in amorphous In–Ga–Zn oxide (In:Ga:Zn = 1:2:1), from site to site", "method": "Plane-wave PAW DFT in our DFT code, at the one k-point (¼, ¼, ¼) and at the film's own fixed lattice. r²SCAN found the structures, with the middle of a smooth cutoff at 330 eV in the searches and then at 540 eV. HSE06, DD-PBE0 and HISS are single points at those structures, at 510 eV. DD-PBE0 has 1/ε∞ = 0.287 of exact exchange, by the film's calculated ε∞, and HISS is a double range-separated hybrid. An even number of electrons was relaxed without spin, and then tested for a lower magnetic state in r²SCAN, but in the hybrids only at saddles with a narrow gap. \"HSE06, relaxed\" is no single point, but has each structure converged again in HSE06. At each charge DFT relaxed starting structures about the site, and for a full shell that stayed there a learned potential proposed more. The lowest form at the site was taken, which needn't be the lowest in the cell. Where hops were searched, it then settled, step by step, into any lower minimum that it reaches with its electrons kept, either over less than 0.2 eV or, if that minimum is no hop away, by a way no higher than its lowest hop. Values are for the settled form unless they say otherwise. Only forms with the H on metal were searched, and a hydroxyl beside trapped electrons may lie lower. Further electrons count as the defect's if a metal within 4.2 Å of the H has a good share of them, so their trap may be a new bond beside it. Some starts at −1 moved metals or an O by 1 to 3 Å to make room for one, and how fast such a form arises is unknown. The learned potential followed up only the first round of those starts, and only where that gave a new or lower form. A formation energy has the Fermi level at the conduction edge, counts O from ½O₂ and H from ½H₂ at rest, and has Kumagai and Oba's correction for a charge's images. A level (q/q′) is the Fermi level at which those charges tie. Levels are counted from the same method's conduction edge in the perfect cell, with its atoms at rest, so a negative one is in the gap and a positive one in the band. That edge is at Γ, from a 2×2×2 mesh. Electrons that spread over more than a quarter of the atoms are the band's, and give no value. Atoms' shares and charges, lengths and harmonic wavenumbers are r²SCAN's. A free energy adds the ideal gas and three modes for each atom that comes or goes, and no other change in the film's vibrations or edges. To see whether the glass itself had relaxed, each full shell's form was undone, with any missing O put back in the best of up to 25 holes. A form one hop away wasn't, and may include such a gain. It's the end of one of the lowest few hops, and others may end lower. In, Ga and Zn count as bonded to O within 2.65, 2.35 and 2.5 Å, and to H within 2.45, 2.2 and 2.25. A bond to O is broken or made if it passes that by 0.15 Å on both sides. Coordinates are in Å from the O, the vacant site, the H or the middle of two H.", "film's_making": "The film is modelled by 8 cubic, periodic and stoichiometric cells of 171 atoms, with no surface and no hydrogen of their own. A learned potential cooled each from a melt, at 10 K/ps from 1,900 to 700 K, at no pressure. r²SCAN relaxed the cells to zero pressure, though a cube keeps a shear stress of about 1 GPa, and aged them: it put a vacancy (neutral, and +2) or a proton at each O, or a hydride beside each metal atom, relaxed, undid that and relaxed again, and kept any form that was over 0.04 eV lower with no O–O or metal–metal bond. A wider search can still find lower ones. A sputtered or ALD film isn't made so, and its structure may differ.", "known_errors": "At 34 sites r²SCAN's search was repeated with twice the effort and another seed. Of their 60 forms, 49 kept their energy within 0.05 eV. Seven came out lower, by up to 0.4 eV (about 30% of r²SCAN's gap), and four higher, by up to 0.75. Forms in five compositions were relaxed again in cells eight times as large, in r²SCAN at the lower cutoff and with no new search. Some bare vacancies then gave their electrons to the band, and fell by 0.4 to 1.5 eV (30% of r²SCAN's gap or more), so the small cell can hold forms that a film wouldn't. They were all three neutral ones whose filled level lay within 0.3 eV of the conduction edge, three of 13 from there to 0.7, and seven of nine at +1 within 0.6, but none of 13 deeper forms. With electrons kept at the defect, 39 levels moved by 0.05 eV (root mean square; 4% of that gap), and 81 formation energies by 0.06, but 20 others, in which more than five atoms move over 0.5 Å, by 0.18 (15%). At the same structures, 16 r²SCAN levels differed in VASP by 0.04 eV, and 40 formation energies by 0.07 (root mean squares; 3 and 5% of the gap). From each method's conduction edge, 29 levels lay on average 0.57 eV higher in r²SCAN than in the RPA with G₀W₀'s edge, and 0.40 higher in HSE06 (19 and 14% of G₀W₀'s gap). DD-PBE0's and HISS's differed from the RPA's by 2 and 5% of it (root mean squares), though their gaps are 17% wider. Those tests were made before starts that rearrange the film were added at −1. With about twice the starts, that form's energy then stayed within 0.05 eV at 11 of 16 sites, fell at two, by up to 0.7 eV (about half of r²SCAN's gap), and rose at three, by up to 0.5. In cells eight times as large, 20 forms with two electrons trapped beside one H were relaxed again too. Five of the nine whose filled level lay over r²SCAN's conduction edge or within 0.3 eV of it gave them to the band, but none of 11 deeper ones. With their electrons kept, their levels moved by 0.05 eV (root mean square; 3% of r²SCAN's gap). ", "lab_check": "We found no measured thermodynamic level or formation energy of this defect in an amorphous film, so those and their trends with composition are unchecked. In crystalline ZnO, r²SCAN makes H on an O site a shallow donor, as is observed. Five of hydrogen's harmonic wavenumbers in crystalline ZnO and In₂O₃ were 5.3% from measured ones in r²SCAN (root mean square, with the stretches' anharmonicity taken out), which just misses our bar of 5%. This defect's two were 8% low and 5% high. HSE06's gap of amorphous InGaZnO₄ is 21% under measured ones, and DD-PBE0's and HISS's are 8 to 9% over.", "cell": {"atoms": "In18 Ga36 Zn18 O99", "side_Å": 13.02, "film's_density_g/cm³": 5.66}, "site": "cell 6, site 119 (InGa2), an O that was chosen at random, apart from its cell's others", "that_O_in_the_perfect_film": {"its_metals_(and_how_many_O_each_has)": "Ga at 1.81 Å (4 O), Ga at 1.88 Å (4 O), In at 2.30 Å (6 O)", "Bader_charge_e": -1.32, "electron's_potential_energy_over_the_mean_at_O_eV": -0.04, "atoms_within_3.5_Å_xyz": "O 0.00 0.00 0.00; Ga 1.69 -0.55 -0.36; Ga -1.04 -1.34 0.81; In -0.65 2.09 -0.69; O -2.19 1.59 0.65; O -1.19 -0.55 2.52; O 2.66 1.03 -0.52; O -2.63 -1.44 -0.05; O 0.05 -2.82 1.06; O 0.05 -1.05 -2.86; In -1.09 1.66 2.42; O 0.35 2.94 1.09; O 2.75 -1.26 1.01; O 2.03 -1.95 -1.53; O -2.12 1.36 -2.00; Zn -3.38 0.35 -0.32"}, "cell's_gap_eV": {"r²SCAN": 1.63, "HSE06": 2.75, "DD-PBE0": 3.81, "HISS": 3.72, "HSE06, relaxed": 2.82}, "calculated_static_permittivity_in_the_correction": 12.2, "charges": [{"charge": "+1", "starting_structures": "26", "hydrogen_is": "H on metal", "hydrogen": [{"nearest_O_Å": 2.734, "its_metals": "Ga at 1.55 Å (3 O)", "Bader_charge_e": -0.39}], "from_the_chosen_site_Å": 0.32, "film's_change": {"furthest_move": "Zn by 0.94 Å", "move_over_0.5_Å": "1 Zn, 1 Ga, 1 O and 1 In", "bonds_broken": "1 Ga–O and 2 Zn–O", "bonds_made": "1 Ga–O and 1 Zn–O"}, "atoms_within_3.5_Å_xyz": "H 0.00 0.00 0.00; Ga 1.49 -0.28 -0.30; Ga -1.48 -1.64 1.32; O -0.98 -0.30 2.54; O -2.07 1.74 0.58; O -2.55 -1.23 -0.12; O 2.50 1.29 -0.49; O 0.06 -0.71 -2.81; O 2.01 -1.63 -1.49; O 2.63 -0.97 1.04; O -0.04 -2.74 1.30; In -0.95 2.84 -0.79; In -0.89 1.86 2.32; Zn -3.07 0.56 -0.67; O -2.07 1.68 -2.11; O 0.36 3.22 1.05; Zn 1.56 -2.09 2.26", "H's_wavenumbers_cm⁻¹": [1965, 625, 602], "formation_energy_eV": {"r²SCAN": 2.98, "HSE06": 2.99, "DD-PBE0": 3.45, "HISS": 3.56, "HSE06, relaxed": 3.01}, "of_which_the_images'_correction_in_r²SCAN_eV": 0.1, "to_add_for_a_free_energy_eV": {"for its O, against 0.2 bar of O₂": {"100 °C": -0.39}, "for its H, against 0.05 bar of H₂": {"100 °C": 0.31}, "note": "Those two gases can't be in equilibrium together. In H₂, water sets a far lower potential for O, which wasn't calculated."}}, {"charge": "0", "starting_structures": "11, of which 5 gave electrons to the conduction band", "hydrogen_is": "H on metal", "hydrogen": [{"nearest_O_Å": 2.286, "its_metals": "Ga at 1.57 Å (4 O)", "Bader_charge_e": -0.44}], "trapped_electrons": {"of_the_highest_filled_level": "In with 4 O has 18% (and gains 0.28 e), Ga with 4 O has 16% (and gains 0.26 e)", "closest_of_those_metals": "In–Ga at 3.13 Å, against 3.25 in the perfect film"}, "from_the_chosen_site_Å": 0.88, "film's_change": {"furthest_move": "O by 1.97 Å", "move_over_0.5_Å": "2 O and 2 Ga", "bonds_broken": "1 In–O, 2 Ga–O and 1 Zn–O", "bonds_made": "2 In–O and 3 Ga–O"}, "trapped_electrons'_Kohn–Sham_level_eV": {"r²SCAN": -0.13, "HSE06": -0.6, "DD-PBE0": -1.51, "HISS": -1.07, "HSE06, relaxed": -0.76}, "formation_energy_eV": {"r²SCAN": 4.62, "HSE06": 4.71, "DD-PBE0": 4.85, "HISS": 5.37, "HSE06, relaxed": 4.72}}, {"charge": "−1", "starting_structures": "74, of which 39 gave electrons to the conduction band, 3 trapped their charge elsewhere in the film and 3 went to another place or bonding", "hydrogen_is": "H on metal", "hydrogen": [{"nearest_O_Å": 2.392, "its_metals": "Ga at 1.58 Å (4 O), Ga at 2.20 Å (4 O)", "Bader_charge_e": -0.46}], "trapped_electrons": {"of_the_highest_filled_level": "Ga with 3 O has 20% (and gains 0.60 e), In with 4 O has 17% (and gains 0.50 e)", "closest_of_those_metals": "Ga–In at 2.67 Å, against 3.25 in the perfect film"}, "from_the_chosen_site_Å": 0.8, "film's_change": {"furthest_move": "O by 2.18 Å", "move_over_0.5_Å": "2 O, 1 Ga and 1 In", "bonds_broken": "1 In–O and 2 Ga–O", "bonds_made": "1 In–O and 3 Ga–O"}, "atoms_within_3.5_Å_xyz": "H 0.00 0.00 0.00; Ga 1.22 0.24 -0.97; Ga -1.58 -1.32 0.75; O -1.24 0.01 2.05; O 0.30 1.33 -2.28; O -0.22 -2.53 0.83; O 2.56 -0.72 0.37; Zn 1.42 -1.72 1.62; O -2.68 -0.95 -0.67; O 1.71 -1.19 -2.13; O -2.21 2.09 0.01; In -1.17 2.20 1.80; O 2.44 1.70 -0.92; In -0.90 2.92 -1.47", "H's_wavenumbers_cm⁻¹": [1849, 762, 536], "trapped_electrons'_Kohn–Sham_level_eV": {"r²SCAN": -0.53, "HSE06": -1.19, "DD-PBE0": -2.14, "HISS": -1.76, "HSE06, relaxed": -1.31}, "formation_energy_eV": {"r²SCAN": 4.6, "HSE06": 4.36, "DD-PBE0": 4.02, "HISS": 4.61, "HSE06, relaxed": 4.3}, "of_which_the_images'_correction_in_r²SCAN_eV": 0.12, "to_add_for_a_free_energy_eV": {"for its O, against 0.2 bar of O₂": {"100 °C": -0.39}, "for its H, against 0.05 bar of H₂": {"100 °C": 0.31}, "note": "Those two gases can't be in equilibrium together. In H₂, water sets a far lower potential for O, which wasn't calculated."}}], "level_(+1/−1)_from_the_conduction_edge_eV": {"r²SCAN": 0.81, "HSE06": 0.69, "DD-PBE0": 0.29, "HISS": 0.52, "HSE06, relaxed": 0.65}, "stable_charge_at_the_conduction_edge,_before_any_hop": {"r²SCAN": "+1", "HSE06": "+1", "DD-PBE0": "+1", "HISS": "+1", "HSE06, relaxed": "+1"}, "those_methods_agree_on_it": true, "formation_energy_of_this_site's_vacancy_with_no_H,_before_any_settling_elsewhere,_by_charge_eV": {"+2": {"r²SCAN": 3.81, "HSE06": 4.02, "DD-PBE0": 4.98, "HISS": 5.13, "HSE06, relaxed": 4.08}, "0": {"r²SCAN": 3.52, "HSE06": 3.3, "DD-PBE0": 3.36, "HISS": 3.71, "HSE06, relaxed": 3.28}}, "energy_of_filling_it_from_H₂,_for_each_H,_with_electrons_at_the_conduction_edge_eV": {"from charge 0 to +1": {"r²SCAN": -0.54, "HSE06": -0.31, "DD-PBE0": 0.08, "HISS": -0.15, "HSE06, relaxed": -0.27}, "from charge +2 to +1": {"r²SCAN": -0.83, "HSE06": -1.04, "DD-PBE0": -1.53, "HISS": -1.57, "HSE06, relaxed": -1.07}}, "repeats": [{"method": "Exact exchange with RPA correlation in our DFT code, on r²SCAN's orbitals, with a screening cutoff of 200 eV and at the same k-point and structures. The program warns of so coarse a mesh, but in one InGaZnO₄ cell a 2×2×2 one moved a level and two barriers by under 0.01 eV (about 1% of a barrier). The gap and the edge are G₀W₀'s, on r²SCAN, with a 2×2×2 mesh and a screening cutoff of 100 eV, and the images' correction is r²SCAN's.", "cell's_gap_eV": 3.23, "level_(+1/−1)_from_the_conduction_edge_eV": 0.3}], "notes": ["At charge 0, in r²SCAN, the highest filled level lies over the conduction edge or within 0.6 eV of it, so in a larger cell the band may take its electrons.", "At charge −1, a start in which the vacancy or its H went to another place or bonding lay 0.2 eV lower in the search."], "note_on_the_runs": "A run of rough relaxations has up to four, with the time of all and the steps of the longest.", "run_times": ["rough r²SCAN relaxations of a search, in our DFT code, 21 runs (171 atoms): 49 to 664 s each on 8 vCPUs (AMD EPYC, Intel Xeon).", "relaxations with a learned potential, and not DFT, 2 runs (171 atoms): 7 s each on one shared H100.", "rough r²SCAN relaxations of a search, in our DFT code, 34 runs (171 atoms): 189 to 3,942 s each on 4 vCPUs (AMD EPYC, Intel Xeon).", "r²SCAN relaxation and single point, in our DFT code, 4 runs (171 atoms): 285 to 822 s each on 8 vCPUs (AMD EPYC, Intel Xeon).", "single points in HSE06, DD-PBE0, HISS, with the search for lower states, in our DFT code, 2 runs (171 atoms): 40 to 45 s each on one H200.", "HSE06 relaxation and single point, in our DFT code, 2 runs (171 atoms): 26 to 30 s each on one H200.", "r²SCAN force constants by finite differences, in our DFT code, 3 runs (171 atoms): 217 to 420 s each on 8 vCPUs (AMD EPYC, Intel Xeon).", "single points in HSE06, DD-PBE0, HISS, with the search for lower states, in our DFT code, 2 runs (171 atoms): 46 to 155 s each on one H100.", "HSE06 relaxation and single point, in our DFT code, 2 runs (171 atoms): 36 to 69 s each on one H100.", "the molecule O₂ in each method, in our DFT code (2 atoms): 88 s on one H200.", "the molecule H₂ in each method, in our DFT code (2 atoms): 43 s on one H200.", "single point with r²SCAN, then GW, in our DFT code (171 atoms): 42 s on one H100.", "single point with r²SCAN, then the RPA, in our DFT code (171 atoms): 91 s on one H200.", "single point with r²SCAN, then the RPA, in our DFT code (171 atoms): 107 s on one H100.", "single points in r²SCAN, HSE06, DD-PBE0, HISS, with the search for lower states, in our DFT code (171 atoms): 139 s on one H200.", "single points in HSE06, with the search for lower states, in our DFT code (171 atoms): 38 s on one H200."]}